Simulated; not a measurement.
{"material": "amorphous Nd₀.₆Ti₀.₄O₁.₇ on GaN", "family": "amorphous insulators on GaN and silicon carbide", "design": {"channel": "GaN", "host": "Nd", "guest": "Ti", "share": 0.4, "nitrogen": 0}, "what": "one periodic stack of amorphous Nd₀.₆Ti₀.₄O₁.₇ and GaN(0001), with two interfaces", "formula": "Ga120Nd24Ti16H18N120O77", "method": "Quenched from the melt with the learned potential PET-MAD, and partly relaxed in r²SCAN (our DFT code) with the channel's inner planes held. The barriers use this stack's line-up, HSE06 edges for the channel, and dielectric-dependent PBE0 edges for the vibrating glass. The channel is two mirrored halves, whose backs are capped with hydrogen and face each other across a gap.", "check_against_measurements": {"summary": "Barriers for holes were compared with 18 photoemission values from three groups, mostly of simple oxides on GaN. A change of insulator within one group's values was 0.63 eV off, against 1.03 eV for predicting no change, but among the metal oxides alone it was hardly better than predicting no change. Barriers for electrons failed the same check (1.6 eV off, no better than no change), and oxynitrides, the interface's own dipole and the other properties are unchecked.", "properties": {"barrier for holes": {"bar": "missed, with an error in a change of 0.63 eV, where 0.5 was allowed and predicting no change gives 1.03", "least_change_taken_as_resolved": "0.65 eV"}}, "failed": {"barrier for electrons": "an error in a change of 1.63 eV, against a bar of 0.50 and 1.60 for predicting no change"}}, "known_limit": "Against 12 measured cases on GaN and SiC, ten of this method's conduction edges were within about 0.8 eV, as often high as low. MgO's was about 3 eV too low, and that of an oxide of Al and Ti 1.5 eV too high. So a change in the barrier for electrons between insulators was no better than predicting none. Where our DFT code holds a lanthanide's 4f shell in the core, it uses pslibrary's PAW files with an added f projector. That projector was set by agreement with VASP, so a repeat in VASP isn't wholly independent.", "caveats": ["The learned potential treated Nd as La. DFT has Nd with its 4f shell in the core, so the edges leave out any 4f levels.", "By our own rule, a cell is partly crystallised if its cations' strongest Bragg peak is over half a perfect crystal's. Glassy ones have 0.15 to 0.4 of it, and some lie between.", "The hybrid's gaps of these glasses can miss those of real films by about 2 eV either way. Silica's is 9.9 eV against a measured 8.9 (Afanas'ev and Stesmans, 2000), and MgO's barriers on GaN are 2.3 eV for holes and 0.1 for electrons, against a measured 1.2 and 2.8 (Supardan and colleagues, 2019)."], "quench_ps": 13.8, "partly_crystallised": false, "strongest_bragg_peak_of_the_cations": 0.19, "barriers_ev": {"electrons": 0.993, "holes": 1.046}, "r2scan_gap_at_one_k_point_ev": 2.392, "largest_force_left_ev_angstrom": 0.43, "structure_from_learned_potential": {"lattice_angstrom": [[9.567, 5.524, 0.0], [-9.567, 5.524, 0.0], [0.0, 0.0, 47.492]], "sites_fractional": [["Ga", 0.0012, 0.5019, 0.5799], ["Ga", 0.1632, 0.8318, 0.5908], ["Ga", 0.0059, 0.0063, 0.5933], ["Ga", 0.1721, 0.3354, 0.5925], ["Ga", 0.3354, 0.6679, 0.5874], ["Ga", 0.3377, 0.1646, 0.5914], ["Ga", 0.503, 0.4973, 0.5893], ["Ga", 0.6717, 0.8344, 0.5924], ["Ga", 0.4961, 0.9919, 0.5913], ["Ga", 0.6638, 0.3293, 0.5881], ["Ga", 0.8337, 0.667, 0.591], ["Ga", 0.8299, 0.1673, 0.5941], ["N", 0.1678, 0.6694, 0.575], ["N", 0.3315, 0.9951, 0.5773], ["N", 0.171, 0.1696, 0.5781], ["N", 0.3357, 0.4991, 0.5772], ["N", 0.5062, 0.8333, 0.5766], ["N", 0.4993, 0.3312, 0.5757], ["N", 0.6687, 0.6672, 0.5772], ["N", 0.837, 0.0051, 0.5793], ["N", 0.6633, 0.161, 0.5778], ["N", 0.8323, 0.5, 0.5762], ["N", 0.9987, 0.8348, 0.5782], ["N", 0.0015, 0.3327, 0.5782], ["Ga", 0.1693, 0.67, 0.534], ["Ga", 0.3336, 0.9999, 0.5363], ["Ga", 0.1673, 0.1665, 0.5369], ["Ga", 0.3335, 0.4989, 0.536], ["Ga", 0.5025, 0.8346, 0.5359], ["Ga", 0.4987, 0.3326, 0.5354], ["Ga", 0.6667, 0.6674, 0.5362], ["Ga", 0.834, 0.0005, 0.5374], ["Ga", 0.6663, 0.1648, 0.5364], ["Ga", 0.8305, 0.5005, 0.5345], ["Ga", 0.9999, 0.8342, 0.5367], ["Ga", 0.0001, 0.3293, 0.5356], ["N", 0.0, 0.5, 0.5226], ["N", 0.1667, 0.8333, 0.5226], ["N", 0.0, 0.0, 0.5226], ["N", 0.1667, 0.3333, 0.5226], ["N", 0.3333, 0.6667, 0.5226], ["N", 0.3333, 0.1667, 0.5226], ["N", 0.5, 0.5, 0.5226], ["N", 0.6667, 0.8333, 0.5226], ["N", 0.5, 0.0, 0.5226], ["N", 0.6667, 0.3333, 0.5226], ["N", 0.8333, 0.6667, 0.5226], ["N", 0.8333, 0.1667, 0.5226], ["Ga", 0.0, 0.5, 0.4814], ["Ga", 0.1667, 0.8333, 0.4814], ["Ga", 0.0, 0.0, 0.4814], ["Ga", 0.1667, 0.3333, 0.4814], ["Ga", 0.3333, 0.6667, 0.4814], ["Ga", 0.3333, 0.1667, 0.4814], ["Ga", 0.5, 0.5, 0.4814], ["Ga", 0.6667, 0.8333, 0.4814], ["Ga", 0.5, 0.0, 0.4814], ["Ga", 0.6667, 0.3333, 0.4814], ["Ga", 0.8333, 0.6667, 0.4814], ["Ga", 0.8333, 0.1667, 0.4814], ["N", 0.1667, 0.6667, 0.4679], ["N", 0.3333, 1.0, 0.4679], ["N", 0.1667, 0.1667, 0.4679], ["N", 0.3333, 0.5, 0.4679], ["N", 0.5, 0.8333, 0.4679], ["N", 0.5, 0.3333, 0.4679], ["N", 0.6667, 0.6667, 0.4679], ["N", 0.8333, 1.0, 0.4679], ["N", 0.6667, 0.1667, 0.4679], ["N", 0.8333, 0.5, 0.4679], ["N", 0.0, 0.8333, 0.4679], ["N", 1.0, 0.3333, 0.4679], ["Ga", 0.1667, 0.6667, 0.4267], ["Ga", 0.3333, 1.0, 0.4267], ["Ga", 0.1667, 0.1667, 0.4267], ["Ga", 0.3333, 0.5, 0.4267], ["Ga", 0.5, 0.8333, 0.4267], ["Ga", 0.5, 0.3333, 0.4267], ["Ga", 0.6667, 0.6667, 0.4267], ["Ga", 0.8333, 1.0, 0.4267], ["Ga", 0.6667, 0.1667, 0.4267], ["Ga", 0.8333, 0.5, 0.4267], ["Ga", 0.0, 0.8333, 0.4267], ["Ga", 1.0, 0.3333, 0.4267], ["N", 0.0, 0.5, 0.4132], ["N", 0.1667, 0.8333, 0.4132], ["N", 0.0, 0.0, 0.4132], ["N", 0.1667, 0.3333, 0.4132], ["N", 0.3333, 0.6667, 0.4132], ["N", 0.3333, 0.1667, 0.4132], ["N", 0.5, 0.5, 0.4132], ["N", 0.6667, 0.8333, 0.4132], ["N", 0.5, 0.0, 0.4132], ["N", 0.6667, 0.3333, 0.4132], ["N", 0.8333, 0.6667, 0.4132], ["N", 0.8333, 0.1667, 0.4132], ["Ga", 0.0, 0.5, 0.372], ["Ga", 0.1667, 0.8333, 0.372], ["Ga", 0.0, 0.0, 0.372], ["Ga", 0.1667, 0.3333, 0.372], ["Ga", 0.3333, 0.6667, 0.372], ["Ga", 0.3333, 0.1667, 0.372], ["Ga", 0.5, 0.5, 0.372], ["Ga", 0.6667, 0.8333, 0.372], ["Ga", 0.5, 0.0, 0.372], ["Ga", 0.6667, 0.3333, 0.372], ["Ga", 0.8333, 0.6667, 0.372], ["Ga", 0.8333, 0.1667, 0.372], ["N", 0.1667, 0.6667, 0.3586], ["N", 0.3333, 1.0, 0.3586], ["N", 0.1667, 0.1667, 0.3586], ["N", 0.3333, 0.5, 0.3586], ["N", 0.5, 0.8333, 0.3586], ["N", 0.5, 0.3333, 0.3586], ["N", 0.6667, 0.6667, 0.3586], ["N", 0.8333, 1.0, 0.3586], ["N", 0.6667, 0.1667, 0.3586], ["N", 0.8333, 0.5, 0.3586], ["N", 0.0, 0.8333, 0.3586], ["N", 1.0, 0.3333, 0.3586], ["H", 0.3333, 1.0, 0.3371], ["H", 0.1667, 0.1667, 0.3371], ["H", 0.3333, 0.5, 0.3371], ["H", 0.5, 0.8333, 0.3371], ["H", 0.6667, 0.6667, 0.3371], ["H", 0.6667, 0.1667, 0.3371], ["H", 0.8333, 0.5, 0.3371], ["H", 0.0, 0.8333, 0.3371], ["H", 1.0, 0.3333, 0.3371], ["Ga", 0.0014, 0.5042, 0.9999], ["Ga", 0.1639, 0.8322, 0.0003], ["Ga", 0.0011, 0.9987, 0.0008], ["Ga", 0.1675, 0.3356, 0.998], ["Ga", 0.3393, 0.6696, 0.9989], ["Ga", 0.3293, 0.1686, 0.0028], ["Ga", 0.4986, 0.5035, 0.0004], ["Ga", 0.6669, 0.8493, 0.9987], ["Ga", 0.4897, 0.9964, 0.0006], ["Ga", 0.6582, 0.3313, 0.9984], ["Ga", 0.8313, 0.6696, 0.9997], ["Ga", 0.833, 0.1692, 0.0074], ["N", 0.1699, 0.6687, 0.0131], ["N", 0.3277, 0.0003, 0.0147], ["N", 0.1626, 0.1687, 0.014], ["N", 0.3306, 0.5001, 0.0134], ["N", 0.4993, 0.8377, 0.0142], ["N", 0.4981, 0.3354, 0.014], ["N", 0.6667, 0.6768, 0.0121], ["N", 0.8365, 0.004, 0.0143], ["N", 0.662, 0.1653, 0.0125], ["N", 0.8285, 0.4986, 0.0122], ["N", 0.9984, 0.8313, 0.0142], ["N", 0.0006, 0.3367, 0.0133], ["Ga", 0.1681, 0.6675, 0.0543], ["Ga", 0.3321, 0.9994, 0.0553], ["Ga", 0.1659, 0.1673, 0.0548], ["Ga", 0.333, 0.5001, 0.0543], ["Ga", 0.4998, 0.8332, 0.0548], ["Ga", 0.5002, 0.3341, 0.0549], ["Ga", 0.6669, 0.6683, 0.0539], ["Ga", 0.8335, 0.9983, 0.0557], ["Ga", 0.6641, 0.1666, 0.0551], ["Ga", 0.8327, 0.5, 0.0539], ["Ga", 0.0001, 0.8326, 0.0549], ["Ga", 0.0027, 0.3358, 0.0552], ["N", 0.0, 0.5, 0.0682], ["N", 0.1667, 0.8333, 0.0682], ["N", 0.0, 0.0, 0.0682], ["N", 0.1667, 0.3333, 0.0682], ["N", 0.3333, 0.6667, 0.0682], ["N", 0.3333, 0.1667, 0.0682], ["N", 0.5, 0.5, 0.0682], ["N", 0.6667, 0.8333, 0.0682], ["N", 0.5, 0.0, 0.0682], ["N", 0.6667, 0.3333, 0.0682], ["N", 0.8333, 0.6667, 0.0682], ["N", 0.8333, 0.1667, 0.0682], ["Ga", 0.0, 0.5, 0.1094], ["Ga", 0.1667, 0.8333, 0.1094], ["Ga", 0.0, 0.0, 0.1094], ["Ga", 0.1667, 0.3333, 0.1094], ["Ga", 0.3333, 0.6667, 0.1094], ["Ga", 0.3333, 0.1667, 0.1094], ["Ga", 0.5, 0.5, 0.1094], ["Ga", 0.6667, 0.8333, 0.1094], ["Ga", 0.5, 0.0, 0.1094], ["Ga", 0.6667, 0.3333, 0.1094], ["Ga", 0.8333, 0.6667, 0.1094], ["Ga", 0.8333, 0.1667, 0.1094], ["N", 0.1667, 0.6667, 0.1229], ["N", 0.3333, 1.0, 0.1229], ["N", 0.1667, 0.1667, 0.1229], ["N", 0.3333, 0.5, 0.1229], ["N", 0.5, 0.8333, 0.1229], ["N", 0.5, 0.3333, 0.1229], ["N", 0.6667, 0.6667, 0.1229], ["N", 0.8333, 1.0, 0.1229], ["N", 0.6667, 0.1667, 0.1229], ["N", 0.8333, 0.5, 0.1229], ["N", 0.0, 0.8333, 0.1229], ["N", 1.0, 0.3333, 0.1229], ["Ga", 0.1667, 0.6667, 0.1641], ["Ga", 0.3333, 1.0, 0.1641], ["Ga", 0.1667, 0.1667, 0.1641], ["Ga", 0.3333, 0.5, 0.1641], ["Ga", 0.5, 0.8333, 0.1641], ["Ga", 0.5, 0.3333, 0.1641], ["Ga", 0.6667, 0.6667, 0.1641], ["Ga", 0.8333, 1.0, 0.1641], ["Ga", 0.6667, 0.1667, 0.1641], ["Ga", 0.8333, 0.5, 0.1641], ["Ga", 0.0, 0.8333, 0.1641], ["Ga", 1.0, 0.3333, 0.1641], ["N", 0.0, 0.5, 0.1775], ["N", 0.1667, 0.8333, 0.1775], ["N", 0.0, 0.0, 0.1775], ["N", 0.1667, 0.3333, 0.1775], ["N", 0.3333, 0.6667, 0.1775], ["N", 0.3333, 0.1667, 0.1775], ["N", 0.5, 0.5, 0.1775], ["N", 0.6667, 0.8333, 0.1775], ["N", 0.5, 0.0, 0.1775], ["N", 0.6667, 0.3333, 0.1775], ["N", 0.8333, 0.6667, 0.1775], ["N", 0.8333, 0.1667, 0.1775], ["Ga", 0.0, 0.5, 0.2187], ["Ga", 0.1667, 0.8333, 0.2187], ["Ga", 0.0, 0.0, 0.2187], ["Ga", 0.1667, 0.3333, 0.2187], ["Ga", 0.3333, 0.6667, 0.2187], ["Ga", 0.3333, 0.1667, 0.2187], ["Ga", 0.5, 0.5, 0.2187], ["Ga", 0.6667, 0.8333, 0.2187], ["Ga", 0.5, 0.0, 0.2187], ["Ga", 0.6667, 0.3333, 0.2187], ["Ga", 0.8333, 0.6667, 0.2187], ["Ga", 0.8333, 0.1667, 0.2187], ["N", 0.1667, 0.6667, 0.2322], ["N", 0.3333, 1.0, 0.2322], ["N", 0.1667, 0.1667, 0.2322], ["N", 0.3333, 0.5, 0.2322], ["N", 0.5, 0.8333, 0.2322], ["N", 0.5, 0.3333, 0.2322], ["N", 0.6667, 0.6667, 0.2322], ["N", 0.8333, 1.0, 0.2322], ["N", 0.6667, 0.1667, 0.2322], ["N", 0.8333, 0.5, 0.2322], ["N", 0.0, 0.8333, 0.2322], ["N", 1.0, 0.3333, 0.2322], ["H", 0.3333, 1.0, 0.2537], ["H", 0.1667, 0.1667, 0.2537], ["H", 0.3333, 0.5, 0.2537], ["H", 0.5, 0.8333, 0.2537], ["H", 0.6667, 0.6667, 0.2537], ["H", 0.6667, 0.1667, 0.2537], ["H", 0.8333, 0.5, 0.2537], ["H", 0.0, 0.8333, 0.2537], ["H", 1.0, 0.3333, 0.2537], ["Ti", 0.8282, 0.3978, 0.7095], ["O", 0.9477, 0.13, 0.7416], ["O", 0.1513, 0.9893, 0.9192], ["O", 0.3845, 0.4763, 0.6909], ["Nd", 0.136, 0.0705, 0.748], ["Nd", 0.2237, 0.5546, 0.7189], ["O", 0.5071, 0.5048, 0.9621], ["O", 0.6377, 0.3139, 0.9598], ["Ti", 0.4765, 0.4836, 0.8336], ["O", 0.3527, 0.0844, 0.7287], ["O", 0.8188, 0.3627, 0.7571], ["O", 0.3451, 0.1431, 0.7852], ["O", 0.3218, 0.6771, 0.6251], ["O", 0.9947, 0.3174, 0.6915], ["Nd", 0.8259, 0.4687, 0.9352], ["O", 0.6965, 0.9306, 0.8391], ["O", 0.7683, 0.9774, 0.6939], ["O", 0.4815, 0.408, 0.7411], ["O", 0.3466, 0.9666, 0.6758], ["Nd", 0.6126, 0.7074, 0.9353], ["O", 0.6411, 0.6204, 0.8432], ["O", 0.0135, 0.5131, 0.9616], ["O", 0.8128, 0.4179, 0.6711], ["O", 0.122, 0.6859, 0.7889], ["O", 0.7145, 0.168, 0.8137], ["O", 0.5323, 0.0135, 0.7731], ["O", 0.1851, 0.0144, 0.8308], ["Nd", 0.2578, 0.2318, 0.659], ["O", 0.6809, 0.2028, 0.7106], ["Nd", 0.0055, 0.4158, 0.6487], ["Ti", 0.0431, 0.6122, 0.8238], ["O", 0.8414, 0.678, 0.9603], ["O", 0.0247, 0.0172, 0.6317], ["O", 0.4292, 0.1153, 0.914], ["Ti", 0.798, 0.964, 0.8718], ["O", 0.4453, 0.482, 0.7967], ["O", 0.6581, 0.3435, 0.6263], ["Nd", 0.0515, 0.153, 0.9295], ["O", 0.8464, 0.2452, 0.926], ["O", 0.6519, 0.5234, 0.909], ["O", 0.6176, 0.6699, 0.7253], ["O", 0.1623, 0.8374, 0.9603], ["O", 0.1888, 0.7377, 0.8458], ["Ti", 0.6689, 0.4897, 0.6474], ["Nd", 0.9377, 0.6571, 0.752], ["Nd", 0.5985, 0.8878, 0.7367], ["O", 0.7247, 0.6428, 0.7761], ["O", 0.8219, 0.4051, 0.8801], ["Nd", 0.4751, 0.6556, 0.6546], ["O", 0.134, 0.2074, 0.7976], ["O", 0.1484, 0.7932, 0.6293], ["O", 0.3761, 0.5935, 0.9025], ["O", 0.3135, 0.1556, 0.9634], ["O", 0.6423, 0.8703, 0.8958], ["O", 0.7009, 0.1289, 0.8791], ["Nd", 0.842, 0.8257, 0.8094], ["O", 0.4473, 0.9923, 0.9624], ["Ti", 0.5545, 0.4893, 0.7034], ["Ti", 0.9317, 0.1336, 0.7041], ["Nd", 0.2755, 0.562, 0.7963], ["O", 0.8203, 0.6422, 0.63], ["Ti", 0.2524, 0.4427, 0.8835], ["O", 0.8949, 0.636, 0.8283], ["O", 0.1023, 0.8517, 0.7218], ["O", 0.5161, 0.4934, 0.6287], ["O", 0.008, 0.5469, 0.7178], ["O", 0.4346, 0.0109, 0.8465], ["O", 0.1423, 0.4404, 0.7603], ["O", 0.6763, 0.9092, 0.9613], ["O", 0.6693, 0.6214, 0.6749], ["Nd", 0.3023, 0.916, 0.8011], ["Nd", 0.5708, 0.2429, 0.7518], ["O", 0.0633, 0.0893, 0.6939], ["Ti", 0.2838, 0.9157, 0.7123], ["Nd", 0.8681, 0.8611, 0.661], ["Nd", 0.933, 0.2702, 0.7811], ["O", 0.5336, 0.3491, 0.6772], ["O", 0.0034, 0.6998, 0.9121], ["Nd", 0.5952, 0.1662, 0.6609], ["O", 0.4249, 0.2996, 0.8402], ["O", 0.7321, 0.9434, 0.7814], ["Nd", 0.2329, 0.946, 0.8765], ["O", 0.7293, 0.4815, 0.7207], ["O", 0.3471, 0.8473, 0.902], ["Ti", 0.9804, 0.8263, 0.9373], ["O", 0.087, 0.4263, 0.8936], ["O", 0.2711, 0.6868, 0.675], ["O", 0.334, 0.5158, 0.8468], ["O", 0.8926, 0.8804, 0.8585], ["Ti", 0.8807, 0.278, 0.8895], ["O", 0.358, 0.1636, 0.6293], ["O", 0.9405, 0.1398, 0.8816], ["Ti", 0.5536, 0.5777, 0.7598], ["Nd", 0.2061, 0.6441, 0.9315], ["Ti", 0.3011, 0.8211, 0.6477], ["Nd", 0.6059, 0.0369, 0.9271], ["Ti", 0.6232, 0.9791, 0.804], ["O", 0.6805, 0.8213, 0.6311], ["Nd", 0.4525, 0.3403, 0.929], ["O", 0.2592, 0.2968, 0.8975], ["O", 0.4459, 0.8124, 0.8125], ["O", 0.8581, 0.8397, 0.9141], ["Ti", 0.264, 0.1826, 0.8142], ["O", 0.376, 0.6853, 0.9611], ["O", 0.9912, 0.9747, 0.9626], ["Nd", 0.4474, 0.7964, 0.8636], ["O", 0.0155, 0.8827, 0.7755], ["O", 0.8291, 0.213, 0.6315], ["O", 0.0312, 0.4445, 0.8195], ["O", 0.1724, 0.3509, 0.6315], ["Nd", 0.6179, 0.2323, 0.8495], ["O", 0.4753, 0.9594, 0.6302], ["O", 0.3592, 0.8166, 0.7278], ["Nd", 0.825, 0.6523, 0.8765], ["O", 0.4431, 0.6639, 0.76], ["O", 0.1575, 0.3209, 0.9599], ["Ti", 0.3055, 0.0126, 0.944]]}, "structure_after_r2scan": {"lattice_angstrom": [[9.567, 5.524, 0.0], [-9.567, 5.524, 0.0], [0.0, 0.0, 47.492]], "sites_fractional": [["Ga", 0.9989, 0.4982, 0.5825], ["Ga", 0.1628, 0.8314, 0.5908], ["Ga", 0.0002, 0.0049, 0.5932], ["Ga", 0.1741, 0.3422, 0.593], ["Ga", 0.3357, 0.6707, 0.5867], ["Ga", 0.3358, 0.1658, 0.5939], ["Ga", 0.5056, 0.4974, 0.5891], ["Ga", 0.6646, 0.8326, 0.5931], ["Ga", 0.4954, 0.9938, 0.5925], ["Ga", 0.6622, 0.3282, 0.59], ["Ga", 0.8323, 0.6678, 0.592], ["Ga", 0.8371, 0.176, 0.5942], ["N", 0.1649, 0.6673, 0.5754], ["N", 0.3304, 0.9978, 0.5781], ["N", 0.1693, 0.1709, 0.5795], ["N", 0.3388, 0.5025, 0.5771], ["N", 0.5048, 0.837, 0.5763], ["N", 0.4973, 0.328, 0.5763], ["N", 0.6696, 0.6693, 0.5771], ["N", 0.8326, 0.0043, 0.5797], ["N", 0.6645, 0.1624, 0.5785], ["N", 0.831, 0.4995, 0.5774], ["N", 0.9978, 0.8354, 0.5786], ["N", 0.0069, 0.335, 0.5765], ["Ga", 0.1678, 0.6687, 0.5345], ["Ga", 0.3338, 0.0008, 0.537], ["Ga", 0.1676, 0.1671, 0.5377], ["Ga", 0.3337, 0.4991, 0.536], ["Ga", 0.5027, 0.8357, 0.5359], ["Ga", 0.4985, 0.3316, 0.5359], ["Ga", 0.667, 0.668, 0.5364], ["Ga", 0.833, 0.0005, 0.5378], ["Ga", 0.6662, 0.165, 0.5371], ["Ga", 0.8306, 0.5002, 0.5355], ["Ga", 0.9995, 0.8342, 0.5369], ["Ga", 0.0009, 0.3307, 0.5355], ["N", 0.0, 0.5, 0.5226], ["N", 0.1667, 0.8333, 0.5226], ["N", 0.0, 0.0, 0.5226], ["N", 0.1667, 0.3333, 0.5226], ["N", 0.3333, 0.6667, 0.5226], ["N", 0.3333, 0.1667, 0.5226], ["N", 0.5, 0.5, 0.5226], ["N", 0.6667, 0.8333, 0.5226], ["N", 0.5, 0.0, 0.5226], ["N", 0.6667, 0.3333, 0.5226], ["N", 0.8333, 0.6667, 0.5226], ["N", 0.8333, 0.1667, 0.5226], ["Ga", 0.0, 0.5, 0.4814], ["Ga", 0.1667, 0.8333, 0.4814], ["Ga", 0.0, 0.0, 0.4814], ["Ga", 0.1667, 0.3333, 0.4814], ["Ga", 0.3333, 0.6667, 0.4814], ["Ga", 0.3333, 0.1667, 0.4814], ["Ga", 0.5, 0.5, 0.4814], ["Ga", 0.6667, 0.8333, 0.4814], ["Ga", 0.5, 0.0, 0.4814], ["Ga", 0.6667, 0.3333, 0.4814], ["Ga", 0.8333, 0.6667, 0.4814], ["Ga", 0.8333, 0.1667, 0.4814], ["N", 0.1667, 0.6667, 0.4679], ["N", 0.3333, 1.0, 0.4679], ["N", 0.1667, 0.1667, 0.4679], ["N", 0.3333, 0.5, 0.4679], ["N", 0.5, 0.8333, 0.4679], ["N", 0.5, 0.3333, 0.4679], ["N", 0.6667, 0.6667, 0.4679], ["N", 0.8333, 1.0, 0.4679], ["N", 0.6667, 0.1667, 0.4679], ["N", 0.8333, 0.5, 0.4679], ["N", 0.0, 0.8333, 0.4679], ["N", 1.0, 0.3333, 0.4679], ["Ga", 0.1667, 0.6667, 0.4267], ["Ga", 0.3333, 1.0, 0.4267], ["Ga", 0.1667, 0.1667, 0.4267], ["Ga", 0.3333, 0.5, 0.4267], ["Ga", 0.5, 0.8333, 0.4267], ["Ga", 0.5, 0.3333, 0.4267], ["Ga", 0.6667, 0.6667, 0.4267], ["Ga", 0.8333, 1.0, 0.4267], ["Ga", 0.6667, 0.1667, 0.4267], ["Ga", 0.8333, 0.5, 0.4267], ["Ga", 0.0, 0.8333, 0.4267], ["Ga", 1.0, 0.3333, 0.4267], ["N", 0.0, 0.5, 0.4132], ["N", 0.1667, 0.8333, 0.4132], ["N", 0.0, 0.0, 0.4132], ["N", 0.1667, 0.3333, 0.4132], ["N", 0.3333, 0.6667, 0.4132], ["N", 0.3333, 0.1667, 0.4132], ["N", 0.5, 0.5, 0.4132], ["N", 0.6667, 0.8333, 0.4132], ["N", 0.5, 0.0, 0.4132], ["N", 0.6667, 0.3333, 0.4132], ["N", 0.8333, 0.6667, 0.4132], ["N", 0.8333, 0.1667, 0.4132], ["Ga", 0.0, 0.5, 0.372], ["Ga", 0.1667, 0.8333, 0.372], ["Ga", 0.0, 0.0, 0.372], ["Ga", 0.1667, 0.3333, 0.372], ["Ga", 0.3333, 0.6667, 0.372], ["Ga", 0.3333, 0.1667, 0.372], ["Ga", 0.5, 0.5, 0.372], ["Ga", 0.6667, 0.8333, 0.372], ["Ga", 0.5, 0.0, 0.372], ["Ga", 0.6667, 0.3333, 0.372], ["Ga", 0.8333, 0.6667, 0.372], ["Ga", 0.8333, 0.1667, 0.372], ["N", 0.1667, 0.6667, 0.3586], ["N", 0.3333, 1.0, 0.3586], ["N", 0.1667, 0.1667, 0.3586], ["N", 0.3333, 0.5, 0.3586], ["N", 0.5, 0.8333, 0.3586], ["N", 0.5, 0.3333, 0.3586], ["N", 0.6667, 0.6667, 0.3586], ["N", 0.8333, 1.0, 0.3586], ["N", 0.6667, 0.1667, 0.3586], ["N", 0.8333, 0.5, 0.3586], ["N", 0.0, 0.8333, 0.3586], ["N", 1.0, 0.3333, 0.3586], ["H", 0.3333, 1.0, 0.3371], ["H", 0.1667, 0.1667, 0.3371], ["H", 0.3333, 0.5, 0.3371], ["H", 0.5, 0.8333, 0.3371], ["H", 0.6667, 0.6667, 0.3371], ["H", 0.6667, 0.1667, 0.3371], ["H", 0.8333, 0.5, 0.3371], ["H", 0.0, 0.8333, 0.3371], ["H", 1.0, 0.3333, 0.3371], ["Ga", 0.0037, 0.5038, 0.9995], ["Ga", 0.1661, 0.8307, 0.0], ["Ga", 0.002, 0.9965, 0.9999], ["Ga", 0.1664, 0.3328, 0.9976], ["Ga", 0.3388, 0.6682, 0.999], ["Ga", 0.33, 0.1675, 0.0019], ["Ga", 0.4977, 0.5017, 0.9994], ["Ga", 0.6664, 0.8455, 0.9979], ["Ga", 0.4932, 0.9968, 0.0007], ["Ga", 0.661, 0.3329, 0.9985], ["Ga", 0.8329, 0.6672, 0.9993], ["Ga", 0.8351, 0.1691, 0.0063], ["N", 0.1707, 0.668, 0.0134], ["N", 0.3296, 0.0, 0.0143], ["N", 0.1634, 0.166, 0.0137], ["N", 0.3307, 0.4981, 0.0133], ["N", 0.5013, 0.837, 0.0141], ["N", 0.4983, 0.3344, 0.0137], ["N", 0.6673, 0.6742, 0.0117], ["N", 0.837, 0.0024, 0.0135], ["N", 0.6645, 0.1661, 0.0126], ["N", 0.8311, 0.4984, 0.0125], ["N", 0.9999, 0.8299, 0.0139], ["N", 0.0013, 0.3363, 0.0135], ["Ga", 0.168, 0.6673, 0.0543], ["Ga", 0.3321, 0.9995, 0.0549], ["Ga", 0.166, 0.167, 0.0545], ["Ga", 0.3329, 0.4997, 0.054], ["Ga", 0.5, 0.8332, 0.0546], ["Ga", 0.4999, 0.334, 0.0545], ["Ga", 0.6668, 0.6679, 0.0535], ["Ga", 0.8336, 0.9983, 0.055], ["Ga", 0.6647, 0.1668, 0.0549], ["Ga", 0.8332, 0.5001, 0.0538], ["Ga", 0.0002, 0.8324, 0.0546], ["Ga", 0.0026, 0.3357, 0.0549], ["N", 0.0, 0.5, 0.0682], ["N", 0.1667, 0.8333, 0.0682], ["N", 0.0, 0.0, 0.0682], ["N", 0.1667, 0.3333, 0.0682], ["N", 0.3333, 0.6667, 0.0682], ["N", 0.3333, 0.1667, 0.0682], ["N", 0.5, 0.5, 0.0682], ["N", 0.6667, 0.8333, 0.0682], ["N", 0.5, 0.0, 0.0682], ["N", 0.6667, 0.3333, 0.0682], ["N", 0.8333, 0.6667, 0.0682], ["N", 0.8333, 0.1667, 0.0682], ["Ga", 0.0, 0.5, 0.1094], ["Ga", 0.1667, 0.8333, 0.1094], ["Ga", 0.0, 0.0, 0.1094], ["Ga", 0.1667, 0.3333, 0.1094], ["Ga", 0.3333, 0.6667, 0.1094], ["Ga", 0.3333, 0.1667, 0.1094], ["Ga", 0.5, 0.5, 0.1094], ["Ga", 0.6667, 0.8333, 0.1094], ["Ga", 0.5, 0.0, 0.1094], ["Ga", 0.6667, 0.3333, 0.1094], ["Ga", 0.8333, 0.6667, 0.1094], ["Ga", 0.8333, 0.1667, 0.1094], ["N", 0.1667, 0.6667, 0.1229], ["N", 0.3333, 1.0, 0.1229], ["N", 0.1667, 0.1667, 0.1229], ["N", 0.3333, 0.5, 0.1229], ["N", 0.5, 0.8333, 0.1229], ["N", 0.5, 0.3333, 0.1229], ["N", 0.6667, 0.6667, 0.1229], ["N", 0.8333, 1.0, 0.1229], ["N", 0.6667, 0.1667, 0.1229], ["N", 0.8333, 0.5, 0.1229], ["N", 0.0, 0.8333, 0.1229], ["N", 1.0, 0.3333, 0.1229], ["Ga", 0.1667, 0.6667, 0.1641], ["Ga", 0.3333, 1.0, 0.1641], ["Ga", 0.1667, 0.1667, 0.1641], ["Ga", 0.3333, 0.5, 0.1641], ["Ga", 0.5, 0.8333, 0.1641], ["Ga", 0.5, 0.3333, 0.1641], ["Ga", 0.6667, 0.6667, 0.1641], ["Ga", 0.8333, 1.0, 0.1641], ["Ga", 0.6667, 0.1667, 0.1641], ["Ga", 0.8333, 0.5, 0.1641], ["Ga", 0.0, 0.8333, 0.1641], ["Ga", 1.0, 0.3333, 0.1641], ["N", 0.0, 0.5, 0.1775], ["N", 0.1667, 0.8333, 0.1775], ["N", 0.0, 0.0, 0.1775], ["N", 0.1667, 0.3333, 0.1775], ["N", 0.3333, 0.6667, 0.1775], ["N", 0.3333, 0.1667, 0.1775], ["N", 0.5, 0.5, 0.1775], ["N", 0.6667, 0.8333, 0.1775], ["N", 0.5, 0.0, 0.1775], ["N", 0.6667, 0.3333, 0.1775], ["N", 0.8333, 0.6667, 0.1775], ["N", 0.8333, 0.1667, 0.1775], ["Ga", 0.0, 0.5, 0.2187], ["Ga", 0.1667, 0.8333, 0.2187], ["Ga", 0.0, 0.0, 0.2187], ["Ga", 0.1667, 0.3333, 0.2187], ["Ga", 0.3333, 0.6667, 0.2187], ["Ga", 0.3333, 0.1667, 0.2187], ["Ga", 0.5, 0.5, 0.2187], ["Ga", 0.6667, 0.8333, 0.2187], ["Ga", 0.5, 0.0, 0.2187], ["Ga", 0.6667, 0.3333, 0.2187], ["Ga", 0.8333, 0.6667, 0.2187], ["Ga", 0.8333, 0.1667, 0.2187], ["N", 0.1667, 0.6667, 0.2322], ["N", 0.3333, 1.0, 0.2322], ["N", 0.1667, 0.1667, 0.2322], ["N", 0.3333, 0.5, 0.2322], ["N", 0.5, 0.8333, 0.2322], ["N", 0.5, 0.3333, 0.2322], ["N", 0.6667, 0.6667, 0.2322], ["N", 0.8333, 1.0, 0.2322], ["N", 0.6667, 0.1667, 0.2322], ["N", 0.8333, 0.5, 0.2322], ["N", 0.0, 0.8333, 0.2322], ["N", 1.0, 0.3333, 0.2322], ["H", 0.3333, 1.0, 0.2537], ["H", 0.1667, 0.1667, 0.2537], ["H", 0.3333, 0.5, 0.2537], ["H", 0.5, 0.8333, 0.2537], ["H", 0.6667, 0.6667, 0.2537], ["H", 0.6667, 0.1667, 0.2537], ["H", 0.8333, 0.5, 0.2537], ["H", 0.0, 0.8333, 0.2537], ["H", 1.0, 0.3333, 0.2537], ["Ti", 0.8041, 0.4046, 0.708], ["O", 0.9585, 0.1248, 0.7447], ["O", 0.1587, 0.9772, 0.9182], ["O", 0.3837, 0.4913, 0.6963], ["Nd", 0.1256, 0.0415, 0.753], ["Nd", 0.2311, 0.5507, 0.7215], ["O", 0.5035, 0.5005, 0.9612], ["O", 0.6431, 0.3241, 0.9602], ["Ti", 0.4811, 0.4687, 0.8353], ["O", 0.3388, 0.0659, 0.7291], ["O", 0.8008, 0.3608, 0.7599], ["O", 0.3446, 0.1171, 0.7852], ["O", 0.3337, 0.69, 0.6243], ["O", 0.0324, 0.2772, 0.6875], ["Nd", 0.8328, 0.4593, 0.9342], ["O", 0.691, 0.9136, 0.8397], ["O", 0.7577, 0.9635, 0.6984], ["O", 0.4924, 0.3975, 0.7422], ["O", 0.3188, 0.9408, 0.6768], ["Nd", 0.629, 0.698, 0.9343], ["O", 0.6427, 0.6108, 0.845], ["O", 0.0189, 0.5145, 0.9614], ["O", 0.8112, 0.4412, 0.6696], ["O", 0.1259, 0.6773, 0.7917], ["O", 0.7221, 0.1533, 0.8128], ["O", 0.5266, 0.9948, 0.774], ["O", 0.2044, 0.0049, 0.8333], ["Nd", 0.1777, 0.1872, 0.6577], ["O", 0.6554, 0.2134, 0.7092], ["Nd", 0.0165, 0.427, 0.6576], ["Ti", 0.0483, 0.6023, 0.8263], ["O", 0.8439, 0.6698, 0.96], ["O", 0.0008, 0.0138, 0.6322], ["O", 0.4372, 0.1081, 0.9134], ["Ti", 0.7991, 0.9564, 0.8728], ["O", 0.4412, 0.4666, 0.7987], ["O", 0.6422, 0.3302, 0.6281], ["Nd", 0.075, 0.1427, 0.929], ["O", 0.8295, 0.2312, 0.9282], ["O", 0.6645, 0.518, 0.9093], ["O", 0.6227, 0.6668, 0.7293], ["O", 0.171, 0.8337, 0.9602], ["O", 0.1978, 0.7263, 0.8484], ["Ti", 0.6767, 0.4879, 0.6492], ["Nd", 0.9255, 0.6342, 0.7571], ["Nd", 0.5885, 0.8578, 0.739], ["O", 0.717, 0.6154, 0.7796], ["O", 0.8236, 0.3881, 0.8818], ["Nd", 0.437, 0.6011, 0.652], ["O", 0.1441, 0.1861, 0.7981], ["O", 0.1444, 0.7852, 0.6287], ["O", 0.3819, 0.5883, 0.9034], ["O", 0.3161, 0.1534, 0.9622], ["O", 0.6441, 0.8519, 0.8962], ["O", 0.7146, 0.11, 0.879], ["Nd", 0.8234, 0.8025, 0.8114], ["O", 0.4598, 0.9979, 0.9625], ["Ti", 0.5545, 0.4996, 0.7054], ["Ti", 0.933, 0.1088, 0.7073], ["Nd", 0.2742, 0.5454, 0.7985], ["O", 0.8161, 0.6491, 0.631], ["Ti", 0.2594, 0.4334, 0.886], ["O", 0.8996, 0.6256, 0.8305], ["O", 0.0962, 0.8161, 0.7283], ["O", 0.5227, 0.4878, 0.6274], ["O", 0.9922, 0.4921, 0.7139], ["O", 0.4517, 0.9948, 0.8469], ["O", 0.1347, 0.4376, 0.7621], ["O", 0.6755, 0.894, 0.9601], ["O", 0.6546, 0.6239, 0.6747], ["Nd", 0.3079, 0.8989, 0.8044], ["Nd", 0.5565, 0.2136, 0.7532], ["O", 0.0392, 0.0354, 0.6962], ["Ti", 0.271, 0.8949, 0.7145], ["Nd", 0.825, 0.8483, 0.6617], ["Nd", 0.9278, 0.2732, 0.78], ["O", 0.5351, 0.362, 0.6791], ["O", 0.0078, 0.6859, 0.9122], ["Nd", 0.5252, 0.1555, 0.6629], ["O", 0.4472, 0.2883, 0.8398], ["O", 0.719, 0.9107, 0.782], ["Nd", 0.256, 0.9388, 0.8774], ["O", 0.7505, 0.522, 0.7207], ["O", 0.3651, 0.8403, 0.903], ["Ti", 0.9878, 0.8148, 0.937], ["O", 0.0917, 0.4118, 0.8972], ["O", 0.2383, 0.6514, 0.673], ["O", 0.3357, 0.4979, 0.8487], ["O", 0.8903, 0.8712, 0.8586], ["Ti", 0.8837, 0.2629, 0.8926], ["O", 0.3362, 0.1598, 0.6327], ["O", 0.947, 0.1245, 0.8867], ["Ti", 0.5496, 0.5581, 0.7626], ["Nd", 0.2097, 0.6355, 0.9308], ["Ti", 0.2909, 0.8048, 0.6478], ["Nd", 0.6014, 0.0106, 0.9257], ["Ti", 0.621, 0.9599, 0.8048], ["O", 0.6508, 0.8095, 0.6317], ["Nd", 0.4725, 0.336, 0.9297], ["O", 0.2781, 0.2932, 0.9001], ["O", 0.4425, 0.7882, 0.8129], ["O", 0.8638, 0.8248, 0.9138], ["Ti", 0.2767, 0.1684, 0.8149], ["O", 0.3706, 0.682, 0.9616], ["O", 0.9978, 0.9659, 0.9619], ["Nd", 0.4537, 0.7775, 0.8634], ["O", 0.9956, 0.8566, 0.779], ["O", 0.872, 0.2554, 0.6286], ["O", 0.0328, 0.4327, 0.82], ["O", 0.1937, 0.3756, 0.6321], ["Nd", 0.6352, 0.2174, 0.8493], ["O", 0.463, 0.9682, 0.631], ["O", 0.361, 0.8014, 0.726], ["Nd", 0.8346, 0.6506, 0.8771], ["O", 0.428, 0.6372, 0.7604], ["O", 0.1438, 0.3079, 0.9603], ["Ti", 0.315, 0.0095, 0.9437]]}, "definitions": "The barrier for holes is the channel's valence edge less the insulator's, and that for electrons is the insulator's conduction edge less the channel's. By our own rule, the glass's valence edge passes over one filled level for every 20 anions, which in oxides usually puts it 0.2 to 0.7 eV under the highest, and with nitrogen can put it further. Its conduction edge passes over up to as many empty levels that are spread over fewer than ten atoms.", "run_times": ["r²SCAN and HSE06 on the channel's crystal in our DFT code (4 atoms): 11 s on 16 vCPUs (Intel Xeon).", "melt, quench and vibrations of the glass with PET-MAD, 6 runs (100 atoms): 1,339 to 1,452 s each on 4 vCPUs (AMD EPYC).", "r²SCAN relaxation of the glass in our DFT code, 6 runs (100 atoms): 347 to 812 s each on 16 vCPUs (AMD EPYC, Intel Xeon).", "levels of the glass in our DFT code, once with HSE06 and twice with dielectric-dependent PBE0, 6 runs (100 atoms): 278 to 523 s each on 16 vCPUs (AMD EPYC, Intel Xeon).", "melt and quench of the insulator on the channel with PET-MAD, 10 runs (285 atoms): 710 to 1,523 s each on 16 vCPUs (AMD EPYC, Intel Xeon).", "r²SCAN relaxation of the stack in our DFT code, 10 runs (375 atoms): 509 to 1,657 s each on 16 vCPUs (AMD EPYC, Intel Xeon)."]}